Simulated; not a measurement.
{"material": "amorphous La₅₆Hf₄₄ oxide", "family": "amorphous high-κ oxides", "design": {"base": "Hf", "second": "La", "second_percent": 56, "third": null, "third_percent": 0, "fourth": null, "fourth_percent": 0, "nitrogen": 0}, "nominal_atomic_percent": {"Hf": 16.18, "La": 20.59, "O": 63.24}, "method": "One cell of this glass, which learned potentials quenched from the melt and DFT then relaxed. One cell's values scatter about the glass's. Springs kept the hot anions from pairing. So fast a quench leaves more disorder than a real glass has, and the composition may really crystallise or unmix. VASP then calculated the cells in r²SCAN+rVV10 at one k-point, without spin. A cell counts as relaxed if no force is over 0.15 eV/Å. A learned potential proposes how the ions follow a strain or a field, and directions in which it slides are pinned. That can leave one cell's modulus a fifth too high. The moduli are Voigt's averages, an upper bound. Neighbours are counted within 1.32 times the cation's usual distance to its three nearest anions, and their means are over the cations. The mean bond length averages each kind of bond's median. The formation energy is from the elements' crystals and molecules, whose runs had their own cutoff and k-meshes, with no correction. The electrons' responses are plain r²SCAN's. The spectrum is of independent electrons on a finer mesh, with the empty bands raised by HSE06's shift. Tauc's line is fitted where α is 30,000 to 200,000 per cm, and no gap is given where it ends well below the cells' lowest transitions. The index is at 633 nm, from ε∞ in a finite field, with that spectrum's dispersion.", "check_against_measurements": {"summary": "Against measurements on dense films and bulk glasses of oxides and oxynitrides, this method's mean error, and its root-mean-square error in a change, were: density 1% low and 5% (45 cases); Young's modulus 18% low and 21% (29 cases); index 1% high and 3% (34 cases); dielectric constant κ 3% low and 37% (76 cases); Tauc gap 13% low and 23% (31 cases, and 1 with no value). Over amorphous materials of all sorts, they were 1% high and 2% for 50 bond lengths, and 1% high and 13% for 53 coordination numbers. No formation energy or thermal conductivity was compared.", "properties": {"density": {"bar": "met", "least_change_taken_as_resolved": "12%"}, "Young's modulus": {"bar": "missed, with an error in a change of 21% (23% among films), against a bar of 11% and 64% for predicting no change", "least_change_taken_as_resolved": "26%"}, "refractive index": {"bar": "missed, with an error in a change of 4.1% among films, against a bar of 3.5% and 19% for predicting no change", "least_change_taken_as_resolved": "7%"}, "dielectric constant κ": {"bar": "missed, with an error in a change of 37% (45% among films), against a bar of 15% and 90% for predicting no change", "least_change_taken_as_resolved": "57%"}, "Tauc gap": {"bar": "missed, with an error in a change of 23%, against a bar of 9% and 39% for predicting no change", "least_change_taken_as_resolved": "26%"}, "mean bond length": {"bar": "missed, with an error in a change of 2.7% among films, against a bar of 2% and 22% for predicting no change", "least_change_taken_as_resolved": "4%"}, "mean coordination number": {"bar": "missed, with an error in a change of 13% (15% among films), against a bar of 10% and 69% for predicting no change", "least_change_taken_as_resolved": "17%"}}}, "known_limit": "In the comparison with measurements, five of nine films with much La or Zr had a calculated κ of 1.6 to 1.8 times the measured one, though two of LaLuO₃ had a third too little. So a rise in κ that comes from adding either may not be real.", "atoms_in_the_cell": {"Hf": 16, "La": 20, "O": 62}, "density_g_per_cm3": 7.309, "youngs_modulus_gpa": 95.169, "mean_coordination": 6.333, "mean_bond_length_angstrom": 2.306, "formation_energy_ev_per_atom": -3.752, "static_dielectric_constant": 22.905, "refractive_index": 2.039, "tauc_gap_ev": 5.485, "bulk_modulus_gpa": 85.114, "shear_modulus_gpa": 36.223, "electronic_dielectric_constant": 4.038, "hse06_gap_between_levels_at_gamma_ev": 5.176, "failures": [], "structure_from_the_learned_potential": {"cubic_cell_side_angstrom": 11.455, "positions_angstrom": {"Hf": [[3.398, 9.876, 3.858], [8.793, 6.569, 3.317], [6.196, 10.615, 10.173], [10.95, 10.097, 3.273], [5.227, 5.226, 7.587], [0.249, 1.484, 1.571], [1.981, 7.495, 2.592], [3.024, 2.066, 4.032], [7.102, 5.969, 11.286], [11.069, 10.087, 8.673], [8.542, 0.938, 3.967], [0.473, 4.762, 3.109], [3.314, 2.504, 7.291], [4.36, 7.047, 10.001], [2.777, 5.704, 5.224], [2.979, 1.012, 10.006]], "La": [[10.862, 2.627, 9.55], [2.472, 4.062, 0.125], [1.714, 9.809, 0.143], [9.026, 3.485, 1.751], [8.485, 0.661, 7.571], [5.338, 11.368, 6.33], [9.289, 4.723, 6.605], [11.317, 2.038, 5.407], [2.949, 9.442, 8.086], [6.052, 3.642, 4.238], [1.225, 5.315, 8.332], [7.914, 8.073, 8.504], [5.938, 8.441, 1.946], [8.91, 11.03, 0.425], [10.697, 6.812, 11.369], [11.331, 7.764, 5.934], [5.412, 7.732, 5.524], [6.518, 2.799, 9.791], [8.366, 9.342, 5.118], [5.276, 1.062, 1.394]], "O": [[8.772, 10.671, 2.834], [11.234, 3.524, 7.412], [1.333, 9.367, 3.81], [10.052, 8.389, 3.536], [6.971, 1.005, 11.178], [7.946, 6.998, 1.377], [5.205, 3.222, 7.863], [7.004, 5.772, 6.963], [3.149, 5.447, 9.942], [3.691, 0.275, 3.253], [10.297, 5.667, 2.124], [10.588, 0.55, 8.48], [7.423, 11.451, 5.39], [10.085, 1.769, 2.971], [4.268, 2.335, 11.005], [1.686, 1.334, 0.149], [2.162, 4.024, 4.19], [7.886, 4.771, 3.404], [10.656, 6.351, 7.645], [10.975, 9.052, 10.358], [5.282, 6.771, 0.353], [10.063, 1.717, 0.247], [10.745, 4.141, 4.538], [7.213, 1.938, 2.855], [8.631, 2.719, 8.699], [7.157, 7.666, 3.883], [2.172, 2.678, 9.021], [8.633, 6.591, 10.188], [2.029, 5.706, 1.76], [0.613, 8.143, 1.312], [1.885, 6.819, 6.589], [0.257, 4.847, 10.471], [1.57, 10.889, 9.52], [3.333, 8.953, 1.965], [3.491, 7.368, 4.107], [3.669, 0.6, 8.071], [2.108, 1.756, 5.89], [5.382, 9.628, 3.916], [2.8, 8.277, 10.143], [8.856, 2.201, 5.614], [4.423, 7.091, 7.882], [9.584, 9.415, 7.377], [4.596, 2.072, 5.456], [4.829, 5.377, 5.391], [0.868, 9.363, 7.37], [10.325, 11.127, 4.88], [6.348, 0.39, 8.497], [4.405, 2.907, 2.756], [5.96, 5.516, 9.544], [1.014, 6.48, 4.104], [8.192, 10.188, 9.782], [9.268, 6.678, 5.282], [5.78, 8.695, 9.683], [4.221, 11.06, 10.828], [6.684, 9.178, 6.767], [0.435, 3.488, 1.549], [6.582, 10.219, 0.748], [11.28, 10.905, 1.46], [3.663, 9.756, 5.877], [1.228, 1.392, 3.345], [3.051, 4.502, 6.945], [7.368, 4.084, 0.237]]}}, "structure_relaxed_by_dft": {"cubic_cell_side_angstrom": 11.461, "positions_angstrom": {"Hf": [[3.389, 9.873, 3.876], [8.789, 6.574, 3.338], [6.183, 10.614, 10.178], [10.957, 10.048, 3.215], [5.222, 5.235, 7.605], [0.251, 1.491, 1.567], [1.969, 7.523, 2.6], [3.033, 2.079, 4.036], [7.095, 5.977, 11.299], [11.113, 10.095, 8.695], [8.571, 0.911, 3.947], [0.482, 4.785, 3.079], [3.326, 2.504, 7.299], [4.363, 7.052, 10.017], [2.779, 5.701, 5.209], [2.977, 1.016, 10.008]], "La": [[10.839, 2.637, 9.548], [2.463, 4.059, 0.098], [1.72, 9.829, 0.139], [9.033, 3.497, 1.779], [8.493, 0.653, 7.575], [5.349, 11.368, 6.3], [9.283, 4.723, 6.572], [11.327, 2.037, 5.377], [2.972, 9.439, 8.099], [6.065, 3.637, 4.245], [1.227, 5.311, 8.313], [7.952, 8.084, 8.518], [5.936, 8.444, 1.958], [8.903, 11.07, 0.405], [10.736, 6.811, 11.384], [11.347, 7.767, 5.942], [5.413, 7.73, 5.541], [6.518, 2.802, 9.805], [8.385, 9.339, 5.129], [5.276, 1.058, 1.403]], "O": [[8.799, 10.659, 2.794], [11.237, 3.522, 7.393], [1.329, 9.369, 3.846], [10.037, 8.357, 3.539], [6.955, 0.993, 11.178], [7.893, 6.96, 1.433], [5.197, 3.237, 7.89], [7.0, 5.773, 6.969], [3.174, 5.435, 9.915], [3.711, 0.276, 3.315], [10.283, 5.669, 2.112], [10.571, 0.541, 8.535], [7.431, 11.454, 5.363], [10.106, 1.773, 2.964], [4.272, 2.33, 11.014], [1.695, 1.31, 0.152], [2.173, 4.041, 4.146], [7.932, 4.751, 3.509], [10.652, 6.35, 7.661], [10.975, 9.045, 10.366], [5.265, 6.759, 0.369], [10.063, 1.749, 0.245], [10.756, 4.14, 4.499], [7.231, 1.925, 2.842], [8.617, 2.716, 8.703], [7.158, 7.672, 3.913], [2.179, 2.684, 9.036], [8.641, 6.661, 10.257], [1.975, 5.759, 1.702], [0.542, 8.228, 1.406], [1.888, 6.807, 6.578], [0.267, 4.85, 10.461], [1.558, 10.9, 9.517], [3.318, 8.985, 1.963], [3.493, 7.371, 4.092], [3.673, 0.597, 8.074], [2.115, 1.778, 5.885], [5.377, 9.629, 3.919], [2.787, 8.266, 10.167], [8.879, 2.172, 5.602], [4.411, 7.1, 7.893], [9.607, 9.438, 7.39], [4.604, 2.089, 5.479], [4.832, 5.381, 5.4], [0.891, 9.34, 7.389], [10.345, 11.107, 4.825], [6.355, 0.384, 8.497], [4.411, 2.908, 2.75], [5.986, 5.54, 9.55], [1.014, 6.486, 4.099], [8.177, 10.177, 9.8], [9.259, 6.711, 5.312], [5.759, 8.694, 9.69], [4.205, 11.054, 10.825], [6.695, 9.187, 6.778], [0.451, 3.494, 1.531], [6.578, 10.215, 0.743], [11.287, 10.927, 1.434], [3.68, 9.743, 5.893], [1.252, 1.41, 3.322], [3.049, 4.487, 6.918], [7.404, 4.095, 0.226]]}}, "run_times": ["melt and quench on the learned potential PET-MAD-S 1.6 (with VASP's single points, to correct its pressure), 5 runs (98 to 103 atoms): 4,587 to 21,232 s each on 4 vCPUs (AMD EPYC, Intel Xeon).", "r²SCAN+rVV10 relaxation in VASP, 6 runs (98 to 103 atoms): 554 to 2,080 s each on 16 vCPUs (AMD EPYC, Intel Xeon).", "r²SCAN response to a field in VASP, 4 runs (98 to 103 atoms): 2,060 to 3,703 s each on 16 vCPUs (AMD EPYC, Intel Xeon).", "r²SCAN response to a field in VASP (again, by damped steps, as the Born charges had missed their sum rule), 2 runs (98 atoms): 1,827 to 5,040 s each on 16 vCPUs (AMD EPYC, Intel Xeon).", "r²SCAN+rVV10 force constants in VASP, 4 runs (98 to 103 atoms): 771 to 2,545 s each on 16 vCPUs (AMD EPYC, Intel Xeon).", "r²SCAN+rVV10 elastic constants in VASP, 6 runs (98 to 103 atoms): 1,272 to 6,856 s each on 16 vCPUs (AMD EPYC, Intel Xeon).", "HSE06 levels in VASP, 4 runs (98 to 103 atoms): 362 to 564 s each on 16 vCPUs (AMD EPYC, Intel Xeon).", "r²SCAN optical spectrum in VASP, 4 runs (98 to 103 atoms): 865 to 2,840 s each on 16 vCPUs (AMD EPYC, Intel Xeon).", "melt and quench on the learned potential PET-MAD-S 1.6 (98 atoms): 5,265 s on 4 vCPUs (AMD EPYC)."]}